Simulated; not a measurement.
{"material": "amorphous Hf₀.₆B₀.₄O₁.₈ on 4H-SiC", "family": "amorphous insulators on GaN and silicon carbide", "design": {"channel": "4H-SiC", "host": "Hf", "guest": "B", "share": 0.4, "nitrogen": 0}, "what": "one periodic stack of amorphous Hf₀.₆B₀.₄O₁.₈ and 4H-SiC(0001), with two interfaces", "formula": "Hf21B14C120H24O75Si120", "method": "Quenched from the melt with the learned potential PET-MAD, and partly relaxed in r²SCAN with the channel's inner planes held. The barriers use this stack's line-up, HSE06 edges for the channel, and dielectric-dependent PBE0 edges for the vibrating glass. The channel is two mirrored halves, whose backs are capped with hydrogen and face each other across a gap.", "check_against_measurements": {"summary": "Barriers for holes were compared with 18 photoemission values from three groups, mostly of simple oxides on GaN. A change of insulator within one group's values was 0.63 eV off, against 1.03 eV for predicting no change, but among the metal oxides alone it was hardly better than predicting no change. Barriers for electrons failed the same check (1.6 eV off, no better than no change), and oxynitrides, the interface's own dipole and the other properties are unchecked.", "properties": {"barrier for holes": {"bar": "missed, with an error in a change of 0.63 eV, where 0.5 was allowed and predicting no change gives 1.03", "least_change_taken_as_resolved": "0.65 eV"}}, "failed": {"barrier for electrons": "an error in a change of 1.63 eV, against a bar of 0.50 and 1.60 for predicting no change"}}, "known_limit": "Against 12 measured cases on GaN and SiC, ten of this method's conduction edges were within about 0.8 eV, as often high as low. MgO's was about 3 eV too low, and that of an oxide of Al and Ti 1.5 eV too high. So a change in the barrier for electrons between insulators was no better than predicting none.", "caveats": ["By our own rule, a cell is partly crystallised if its cations' strongest Bragg peak is over half a perfect crystal's. Glassy ones have 0.15 to 0.4 of it, and some lie between.", "The hybrid's gaps of these glasses can miss those of real films by about 2 eV either way. Silica's is 9.9 eV against a measured 8.9 (Afanas'ev and Stesmans, 2000), and MgO's barriers on GaN are 2.3 eV for holes and 0.1 for electrons, against a measured 1.2 and 2.8 (Supardan and colleagues, 2019)."], "against_photoemission": "This very pair wasn't compared. In the check's HfO₂ on 4H-SiC, the insulator's conduction edge over the channel's valence edge is 0.23 eV above one group's measured value, and the barrier for holes is 0.57 eV above one group's measured value. This design may miss by another amount.", "quench_ps": 13.8, "partly_crystallised": false, "strongest_bragg_peak_of_the_cations": 0.239, "barriers_ev": {"electrons": 1.952, "holes": 1.922}, "r2scan_gap_at_one_k_point_ev": 1.763, "largest_force_left_ev_angstrom": 0.118, "structure_from_learned_potential": {"lattice_angstrom": [[9.228, 5.328, 0.0], [-9.228, 5.328, 0.0], [0.0, 0.0, 44.27]], "sites_fractional": [["Si", 0.0027, 0.5056, 0.6186], ["Si", 0.1729, 0.8389, 0.6203], ["Si", 0.0015, 0.0012, 0.6192], ["Si", 0.1688, 0.3334, 0.6202], ["Si", 0.3314, 0.6622, 0.6201], ["Si", 0.3366, 0.1695, 0.6203], ["Si", 0.4993, 0.5042, 0.6192], ["Si", 0.6635, 0.8339, 0.6182], ["Si", 0.5006, 0.0009, 0.6191], ["Si", 0.6712, 0.3368, 0.6207], ["Si", 0.8292, 0.6659, 0.6216], ["Si", 0.8329, 0.1669, 0.6193], ["C", 0.1702, 0.6709, 0.6051], ["C", 0.3354, 0.0032, 0.605], ["C", 0.1684, 0.1672, 0.6054], ["C", 0.3324, 0.4995, 0.6044], ["C", 0.4965, 0.8321, 0.605], ["C", 0.5027, 0.337, 0.6063], ["C", 0.6673, 0.6687, 0.6049], ["C", 0.8338, 0.0003, 0.605], ["C", 0.667, 0.1682, 0.6051], ["C", 0.8346, 0.5037, 0.6053], ["C", 0.0005, 0.8319, 0.6069], ["C", 0.0011, 0.3351, 0.6061], ["Si", 0.1676, 0.6678, 0.5624], ["Si", 0.3335, 0.0005, 0.5624], ["Si", 0.1672, 0.1669, 0.5626], ["Si", 0.3331, 0.5, 0.5622], ["Si", 0.4988, 0.8327, 0.5623], ["Si", 0.5005, 0.3339, 0.5629], ["Si", 0.667, 0.6668, 0.5624], ["Si", 0.8335, 0.0, 0.5623], ["Si", 0.6666, 0.1671, 0.5625], ["Si", 0.8332, 0.5009, 0.5626], ["Si", 0.9998, 0.8324, 0.5631], ["Si", 0.0002, 0.3336, 0.5628], ["C", 0.1667, 0.5, 0.5481], ["C", 0.3333, 0.8333, 0.5481], ["C", 0.1667, 1.0, 0.5481], ["C", 0.3333, 0.3333, 0.5481], ["C", 0.5, 0.6667, 0.5481], ["C", 0.5, 0.1667, 0.5481], ["C", 0.6667, 0.5, 0.5481], ["C", 0.8333, 0.8333, 0.5481], ["C", 0.6667, 1.0, 0.5481], ["C", 0.8333, 0.3333, 0.5481], ["C", 0.0, 0.6667, 0.5481], ["C", 0.0, 0.1667, 0.5481], ["Si", 0.1667, 0.5, 0.5053], ["Si", 0.3333, 0.8333, 0.5053], ["Si", 0.1667, 1.0, 0.5053], ["Si", 0.3333, 0.3333, 0.5053], ["Si", 0.5, 0.6667, 0.5053], ["Si", 0.5, 0.1667, 0.5053], ["Si", 0.6667, 0.5, 0.5053], ["Si", 0.8333, 0.8333, 0.5053], ["Si", 0.6667, 1.0, 0.5053], ["Si", 0.8333, 0.3333, 0.5053], ["Si", 0.0, 0.6667, 0.5053], ["Si", 0.0, 0.1667, 0.5053], ["C", 0.1667, 0.6667, 0.491], ["C", 0.3333, 0.0, 0.491], ["C", 0.1667, 0.1667, 0.491], ["C", 0.3333, 0.5, 0.491], ["C", 0.5, 0.8333, 0.491], ["C", 0.5, 0.3333, 0.491], ["C", 0.6667, 0.6667, 0.491], ["C", 0.8333, 0.0, 0.491], ["C", 0.6667, 0.1667, 0.491], ["C", 0.8333, 0.5, 0.491], ["C", 0.0, 0.8333, 0.491], ["C", 0.0, 0.3333, 0.491], ["Si", 0.1667, 0.6667, 0.4484], ["Si", 0.3333, 0.0, 0.4484], ["Si", 0.1667, 0.1667, 0.4484], ["Si", 0.3333, 0.5, 0.4484], ["Si", 0.5, 0.8333, 0.4484], ["Si", 0.5, 0.3333, 0.4484], ["Si", 0.6667, 0.6667, 0.4484], ["Si", 0.8333, 0.0, 0.4484], ["Si", 0.6667, 0.1667, 0.4484], ["Si", 0.8333, 0.5, 0.4484], ["Si", 0.0, 0.8333, 0.4484], ["Si", 0.0, 0.3333, 0.4484], ["C", 1.0, 0.5, 0.4343], ["C", 0.1667, 0.8333, 0.4343], ["C", 0.0, 0.0, 0.4343], ["C", 0.1667, 0.3333, 0.4343], ["C", 0.3333, 0.6667, 0.4343], ["C", 0.3333, 0.1667, 0.4343], ["C", 0.5, 0.5, 0.4343], ["C", 0.6667, 0.8333, 0.4343], ["C", 0.5, 1.0, 0.4343], ["C", 0.6667, 0.3333, 0.4343], ["C", 0.8333, 0.6667, 0.4343], ["C", 0.8333, 0.1667, 0.4343], ["Si", 1.0, 0.5, 0.3915], ["Si", 0.1667, 0.8333, 0.3915], ["Si", 0.0, 0.0, 0.3915], ["Si", 0.1667, 0.3333, 0.3915], ["Si", 0.3333, 0.6667, 0.3915], ["Si", 0.3333, 0.1667, 0.3915], ["Si", 0.5, 0.5, 0.3915], ["Si", 0.6667, 0.8333, 0.3915], ["Si", 0.5, 1.0, 0.3915], ["Si", 0.6667, 0.3333, 0.3915], ["Si", 0.8333, 0.6667, 0.3915], ["Si", 0.8333, 0.1667, 0.3915], ["C", 0.1667, 0.6667, 0.3773], ["C", 0.3333, 0.0, 0.3773], ["C", 0.1667, 0.1667, 0.3773], ["C", 0.3333, 0.5, 0.3773], ["C", 0.5, 0.8333, 0.3773], ["C", 0.5, 0.3333, 0.3773], ["C", 0.6667, 0.6667, 0.3773], ["C", 0.8333, 0.0, 0.3773], ["C", 0.6667, 0.1667, 0.3773], ["C", 0.8333, 0.5, 0.3773], ["C", 0.0, 0.8333, 0.3773], ["C", 0.0, 0.3333, 0.3773], ["H", 0.1667, 0.6667, 0.3531], ["H", 0.3333, 0.0, 0.3531], ["H", 0.1667, 0.1667, 0.3531], ["H", 0.3333, 0.5, 0.3531], ["H", 0.5, 0.8333, 0.3531], ["H", 0.5, 0.3333, 0.3531], ["H", 0.6667, 0.6667, 0.3531], ["H", 0.8333, 0.0, 0.3531], ["H", 0.6667, 0.1667, 0.3531], ["H", 0.8333, 0.5, 0.3531], ["H", 0.0, 0.8333, 0.3531], ["H", 0.0, 0.3333, 0.3531], ["Si", 0.997, 0.4993, 0.0018], ["Si", 0.1635, 0.8401, 0.0007], ["Si", 0.0016, 0.0011, 0.0018], ["Si", 0.1622, 0.3364, 0.0015], ["Si", 0.3354, 0.6719, 0.9999], ["Si", 0.3334, 0.1753, 0.0017], ["Si", 0.4978, 0.501, 0.9994], ["Si", 0.6693, 0.8329, 0.999], ["Si", 0.4968, 0.0051, 0.9992], ["Si", 0.6669, 0.3354, 0.0003], ["Si", 0.8355, 0.6655, 0.9988], ["Si", 0.8326, 0.1684, 0.9994], ["C", 0.1664, 0.6715, 0.0128], ["C", 0.3302, 0.0041, 0.0143], ["C", 0.1654, 0.1712, 0.015], ["C", 0.3319, 0.5027, 0.0139], ["C", 0.502, 0.8379, 0.0129], ["C", 0.5012, 0.3376, 0.0147], ["C", 0.6671, 0.6652, 0.0132], ["C", 0.8339, 0.002, 0.0131], ["C", 0.6665, 0.1677, 0.0138], ["C", 0.8324, 0.5007, 0.0147], ["C", 0.9969, 0.833, 0.0151], ["C", 0.9971, 0.3338, 0.0152], ["Si", 0.1669, 0.6679, 0.0567], ["Si", 0.3328, 0.0006, 0.057], ["Si", 0.1665, 0.1675, 0.0575], ["Si", 0.3334, 0.5007, 0.0569], ["Si", 0.5007, 0.8343, 0.0563], ["Si", 0.5006, 0.3344, 0.0572], ["Si", 0.6668, 0.6661, 0.0563], ["Si", 0.833, 0.0002, 0.0566], ["Si", 0.6668, 0.1667, 0.0566], ["Si", 0.8328, 0.5001, 0.0571], ["Si", 0.9991, 0.8328, 0.0573], ["Si", 0.9991, 0.333, 0.0575], ["C", 0.1667, 0.5, 0.071], ["C", 0.3333, 0.8333, 0.071], ["C", 0.1667, 1.0, 0.071], ["C", 0.3333, 0.3333, 0.071], ["C", 0.5, 0.6667, 0.071], ["C", 0.5, 0.1667, 0.071], ["C", 0.6667, 0.5, 0.071], ["C", 0.8333, 0.8333, 0.071], ["C", 0.6667, 1.0, 0.071], ["C", 0.8333, 0.3333, 0.071], ["C", 0.0, 0.6667, 0.071], ["C", 0.0, 0.1667, 0.071], ["Si", 0.1667, 0.5, 0.1138], ["Si", 0.3333, 0.8333, 0.1138], ["Si", 0.1667, 1.0, 0.1138], ["Si", 0.3333, 0.3333, 0.1138], ["Si", 0.5, 0.6667, 0.1138], ["Si", 0.5, 0.1667, 0.1138], ["Si", 0.6667, 0.5, 0.1138], ["Si", 0.8333, 0.8333, 0.1138], ["Si", 0.6667, 1.0, 0.1138], ["Si", 0.8333, 0.3333, 0.1138], ["Si", 0.0, 0.6667, 0.1138], ["Si", 0.0, 0.1667, 0.1138], ["C", 0.1667, 0.6667, 0.128], ["C", 0.3333, 0.0, 0.128], ["C", 0.1667, 0.1667, 0.128], ["C", 0.3333, 0.5, 0.128], ["C", 0.5, 0.8333, 0.128], ["C", 0.5, 0.3333, 0.128], ["C", 0.6667, 0.6667, 0.128], ["C", 0.8333, 0.0, 0.128], ["C", 0.6667, 0.1667, 0.128], ["C", 0.8333, 0.5, 0.128], ["C", 0.0, 0.8333, 0.128], ["C", 0.0, 0.3333, 0.128], ["Si", 0.1667, 0.6667, 0.1706], ["Si", 0.3333, 0.0, 0.1706], ["Si", 0.1667, 0.1667, 0.1706], ["Si", 0.3333, 0.5, 0.1706], ["Si", 0.5, 0.8333, 0.1706], ["Si", 0.5, 0.3333, 0.1706], ["Si", 0.6667, 0.6667, 0.1706], ["Si", 0.8333, 0.0, 0.1706], ["Si", 0.6667, 0.1667, 0.1706], ["Si", 0.8333, 0.5, 0.1706], ["Si", 0.0, 0.8333, 0.1706], ["Si", 0.0, 0.3333, 0.1706], ["C", 1.0, 0.5, 0.1847], ["C", 0.1667, 0.8333, 0.1847], ["C", 0.0, 0.0, 0.1847], ["C", 0.1667, 0.3333, 0.1847], ["C", 0.3333, 0.6667, 0.1847], ["C", 0.3333, 0.1667, 0.1847], ["C", 0.5, 0.5, 0.1847], ["C", 0.6667, 0.8333, 0.1847], ["C", 0.5, 1.0, 0.1847], ["C", 0.6667, 0.3333, 0.1847], ["C", 0.8333, 0.6667, 0.1847], ["C", 0.8333, 0.1667, 0.1847], ["Si", 1.0, 0.5, 0.2275], ["Si", 0.1667, 0.8333, 0.2275], ["Si", 0.0, 0.0, 0.2275], ["Si", 0.1667, 0.3333, 0.2275], ["Si", 0.3333, 0.6667, 0.2275], ["Si", 0.3333, 0.1667, 0.2275], ["Si", 0.5, 0.5, 0.2275], ["Si", 0.6667, 0.8333, 0.2275], ["Si", 0.5, 1.0, 0.2275], ["Si", 0.6667, 0.3333, 0.2275], ["Si", 0.8333, 0.6667, 0.2275], ["Si", 0.8333, 0.1667, 0.2275], ["C", 0.1667, 0.6667, 0.2417], ["C", 0.3333, 0.0, 0.2417], ["C", 0.1667, 0.1667, 0.2417], ["C", 0.3333, 0.5, 0.2417], ["C", 0.5, 0.8333, 0.2417], ["C", 0.5, 0.3333, 0.2417], ["C", 0.6667, 0.6667, 0.2417], ["C", 0.8333, 0.0, 0.2417], ["C", 0.6667, 0.1667, 0.2417], ["C", 0.8333, 0.5, 0.2417], ["C", 0.0, 0.8333, 0.2417], ["C", 0.0, 0.3333, 0.2417], ["H", 0.1667, 0.6667, 0.2659], ["H", 0.3333, 0.0, 0.2659], ["H", 0.1667, 0.1667, 0.2659], ["H", 0.3333, 0.5, 0.2659], ["H", 0.5, 0.8333, 0.2659], ["H", 0.5, 0.3333, 0.2659], ["H", 0.6667, 0.6667, 0.2659], ["H", 0.8333, 0.0, 0.2659], ["H", 0.6667, 0.1667, 0.2659], ["H", 0.8333, 0.5, 0.2659], ["H", 0.0, 0.8333, 0.2659], ["H", 0.0, 0.3333, 0.2659], ["O", 0.8877, 0.6087, 0.7792], ["O", 0.4461, 0.3121, 0.9112], ["B", 0.776, 0.1512, 0.7933], ["Hf", 0.5818, 0.2052, 0.7473], ["O", 0.9701, 0.0344, 0.747], ["B", 0.8319, 0.3764, 0.8815], ["O", 0.1626, 0.2866, 0.8521], ["Hf", 0.3757, 0.0523, 0.6891], ["O", 0.9129, 0.8295, 0.8151], ["O", 0.2007, 0.3094, 0.7212], ["O", 0.0321, 0.8042, 0.9028], ["Hf", 0.3225, 0.4676, 0.6881], ["O", 0.3796, 0.1685, 0.726], ["O", 0.8219, 0.152, 0.6559], ["O", 0.5806, 0.1273, 0.7047], ["O", 0.9927, 0.4894, 0.9647], ["O", 0.184, 0.3362, 0.6566], ["O", 0.5625, 0.8124, 0.7108], ["O", 0.68, 0.8193, 0.9629], ["Hf", 0.0561, 0.7957, 0.7916], ["O", 0.738, 0.2289, 0.7752], ["O", 0.701, 0.0296, 0.8545], ["O", 0.1714, 0.6264, 0.9242], ["O", 0.0132, 0.5299, 0.6553], ["O", 0.5769, 0.1289, 0.9035], ["B", 0.9708, 0.9695, 0.6846], ["O", 0.2347, 0.1903, 0.7918], ["B", 0.4155, 0.7716, 0.7216], ["B", 0.2322, 0.8404, 0.8426], ["Hf", 0.5073, 0.1922, 0.9371], ["O", 0.178, 0.034, 0.9236], ["O", 0.8881, 0.4391, 0.9104], ["O", 0.1977, 0.8513, 0.6581], ["B", 0.1121, 0.9524, 0.8967], ["O", 0.7228, 0.4151, 0.7265], ["O", 0.2354, 0.7683, 0.7784], ["O", 0.2421, 0.5653, 0.8176], ["Hf", 0.847, 0.4492, 0.6897], ["Hf", 0.2409, 0.1625, 0.8358], ["O", 0.8424, 0.2212, 0.8209], ["O", 0.314, 0.6391, 0.6576], ["O", 0.1482, 0.8581, 0.9622], ["Hf", 0.991, 0.2489, 0.7339], ["O", 0.0967, 0.9085, 0.7548], ["B", 0.0471, 0.9704, 0.7358], ["B", 0.1397, 0.3653, 0.872], ["O", 0.2109, 0.9335, 0.8251], ["O", 0.4963, 0.5245, 0.656], ["Hf", 0.982, 0.3361, 0.9348], ["O", 0.5031, 0.9993, 0.6564], ["B", 0.7691, 0.7374, 0.8103], ["Hf", 0.9918, 0.6478, 0.9309], ["Hf", 0.5336, 0.9579, 0.8808], ["O", 0.0019, 0.637, 0.7073], ["Hf", 0.3382, 0.3023, 0.7561], ["Hf", 0.6638, 0.6885, 0.6862], ["B", 0.3709, 0.8704, 0.7676], ["O", 0.4415, 0.0134, 0.7688], ["Hf", 0.6783, 0.016, 0.6848], ["O", 0.4361, 0.7916, 0.7551], ["B", 0.2853, 0.6217, 0.9352], ["O", 0.3467, 0.6802, 0.9629], ["O", 0.9525, 0.3539, 0.7036], ["O", 0.1349, 0.4913, 0.8665], ["O", 0.0738, 0.9759, 0.7049], ["O", 0.6453, 0.6034, 0.8987], ["O", 0.759, 0.4237, 0.8654], ["O", 0.5405, 0.8213, 0.9078], ["O", 0.8602, 0.6605, 0.9622], ["O", 0.3353, 0.1958, 0.9646], ["O", 0.8337, 0.9302, 0.6941], ["B", 0.1207, 0.9676, 0.9507], ["O", 0.7073, 0.7343, 0.7823], ["O", 0.1208, 0.3183, 0.9042], ["O", 0.1333, 0.6904, 0.8399], ["O", 0.6936, 0.3489, 0.657], ["O", 0.6458, 0.8305, 0.6551], ["O", 0.757, 0.0192, 0.7857], ["O", 0.7728, 0.0852, 0.7271], ["O", 0.8491, 0.1832, 0.962], ["O", 0.5046, 0.5182, 0.711], ["O", 0.762, 0.7228, 0.7278], ["O", 0.013, 0.0034, 0.6557], ["O", 0.4365, 0.3075, 0.8473], ["Hf", 0.5736, 0.6817, 0.9292], ["Hf", 0.1747, 0.6862, 0.6851], ["O", 0.8058, 0.6593, 0.6591], ["O", 0.3485, 0.8544, 0.7087], ["O", 0.2952, 0.6163, 0.7164], ["O", 0.0651, 0.3924, 0.7658], ["O", 0.4815, 0.0242, 0.9634], ["Hf", 0.3028, 0.3372, 0.9319], ["B", 0.7999, 0.1693, 0.8487], ["B", 0.1709, 0.5791, 0.8409], ["O", 0.1502, 0.338, 0.9636], ["O", 0.1357, 0.0259, 0.8717], ["O", 0.4812, 0.4963, 0.962], ["O", 0.3822, 0.4956, 0.77], ["O", 0.5439, 0.358, 0.7697], ["Hf", 0.7138, 0.5578, 0.7563], ["O", 0.8547, 0.2638, 0.8746], ["O", 0.6842, 0.6325, 0.8313], ["O", 0.3489, 0.5483, 0.921], ["Hf", 0.7453, 0.9012, 0.7487], ["Hf", 0.6124, 0.4825, 0.8617], ["Hf", 0.2512, 0.569, 0.7729], ["O", 0.0296, 0.0028, 0.965], ["O", 0.3478, 0.165, 0.657], ["O", 0.662, 0.333, 0.9635], ["O", 0.3431, 0.8843, 0.8624]]}, "structure_after_r2scan": {"lattice_angstrom": [[9.228, 5.328, 0.0], [-9.228, 5.328, 0.0], [0.0, 0.0, 44.27]], "sites_fractional": [["Si", 0.0015, 0.5018, 0.6183], ["Si", 0.1721, 0.8357, 0.6201], ["Si", 0.0019, 0.9992, 0.6191], ["Si", 0.1685, 0.3307, 0.6197], ["Si", 0.3304, 0.6591, 0.6197], ["Si", 0.3367, 0.1664, 0.6201], ["Si", 0.4984, 0.5016, 0.6186], ["Si", 0.6633, 0.8309, 0.6174], ["Si", 0.5006, 0.998, 0.6184], ["Si", 0.6712, 0.3349, 0.6203], ["Si", 0.8292, 0.6644, 0.6206], ["Si", 0.832, 0.1636, 0.6189], ["C", 0.1688, 0.6679, 0.6051], ["C", 0.335, 0.0003, 0.6049], ["C", 0.1684, 0.1648, 0.6053], ["C", 0.3318, 0.4971, 0.6041], ["C", 0.4961, 0.8295, 0.6047], ["C", 0.5023, 0.3347, 0.6062], ["C", 0.6664, 0.666, 0.6044], ["C", 0.8341, 0.9981, 0.6049], ["C", 0.6667, 0.1661, 0.6049], ["C", 0.8346, 0.5017, 0.6051], ["C", 0.0007, 0.8307, 0.6067], ["C", 0.0004, 0.3323, 0.606], ["Si", 0.1674, 0.6673, 0.5624], ["Si", 0.3334, 0.9999, 0.5624], ["Si", 0.1673, 0.1665, 0.5626], ["Si", 0.3329, 0.4995, 0.5621], ["Si", 0.4985, 0.8321, 0.5622], ["Si", 0.5004, 0.3335, 0.5629], ["Si", 0.6667, 0.6663, 0.5621], ["Si", 0.8336, 0.9997, 0.5623], ["Si", 0.6665, 0.1668, 0.5624], ["Si", 0.8333, 0.5005, 0.5625], ["Si", 0.0, 0.8323, 0.563], ["Si", 0.0, 0.333, 0.5627], ["C", 0.1667, 0.5, 0.5481], ["C", 0.3333, 0.8333, 0.5481], ["C", 0.1667, 1.0, 0.5481], ["C", 0.3333, 0.3333, 0.5481], ["C", 0.5, 0.6667, 0.5481], ["C", 0.5, 0.1667, 0.5481], ["C", 0.6667, 0.5, 0.5481], ["C", 0.8333, 0.8333, 0.5481], ["C", 0.6667, 1.0, 0.5481], ["C", 0.8333, 0.3333, 0.5481], ["C", 0.0, 0.6667, 0.5481], ["C", 0.0, 0.1667, 0.5481], ["Si", 0.1667, 0.5, 0.5053], ["Si", 0.3333, 0.8333, 0.5053], ["Si", 0.1667, 1.0, 0.5053], ["Si", 0.3333, 0.3333, 0.5053], ["Si", 0.5, 0.6667, 0.5053], ["Si", 0.5, 0.1667, 0.5053], ["Si", 0.6667, 0.5, 0.5053], ["Si", 0.8333, 0.8333, 0.5053], ["Si", 0.6667, 1.0, 0.5053], ["Si", 0.8333, 0.3333, 0.5053], ["Si", 0.0, 0.6667, 0.5053], ["Si", 0.0, 0.1667, 0.5053], ["C", 0.1667, 0.6667, 0.491], ["C", 0.3333, 0.0, 0.491], ["C", 0.1667, 0.1667, 0.491], ["C", 0.3333, 0.5, 0.491], ["C", 0.5, 0.8333, 0.491], ["C", 0.5, 0.3333, 0.491], ["C", 0.6667, 0.6667, 0.491], ["C", 0.8333, 0.0, 0.491], ["C", 0.6667, 0.1667, 0.491], ["C", 0.8333, 0.5, 0.491], ["C", 0.0, 0.8333, 0.491], ["C", 0.0, 0.3333, 0.491], ["Si", 0.1667, 0.6667, 0.4484], ["Si", 0.3333, 0.0, 0.4484], ["Si", 0.1667, 0.1667, 0.4484], ["Si", 0.3333, 0.5, 0.4484], ["Si", 0.5, 0.8333, 0.4484], ["Si", 0.5, 0.3333, 0.4484], ["Si", 0.6667, 0.6667, 0.4484], ["Si", 0.8333, 0.0, 0.4484], ["Si", 0.6667, 0.1667, 0.4484], ["Si", 0.8333, 0.5, 0.4484], ["Si", 0.0, 0.8333, 0.4484], ["Si", 0.0, 0.3333, 0.4484], ["C", 1.0, 0.5, 0.4343], ["C", 0.1667, 0.8333, 0.4343], ["C", 0.0, 0.0, 0.4343], ["C", 0.1667, 0.3333, 0.4343], ["C", 0.3333, 0.6667, 0.4343], ["C", 0.3333, 0.1667, 0.4343], ["C", 0.5, 0.5, 0.4343], ["C", 0.6667, 0.8333, 0.4343], ["C", 0.5, 1.0, 0.4343], ["C", 0.6667, 0.3333, 0.4343], ["C", 0.8333, 0.6667, 0.4343], ["C", 0.8333, 0.1667, 0.4343], ["Si", 1.0, 0.5, 0.3915], ["Si", 0.1667, 0.8333, 0.3915], ["Si", 0.0, 0.0, 0.3915], ["Si", 0.1667, 0.3333, 0.3915], ["Si", 0.3333, 0.6667, 0.3915], ["Si", 0.3333, 0.1667, 0.3915], ["Si", 0.5, 0.5, 0.3915], ["Si", 0.6667, 0.8333, 0.3915], ["Si", 0.5, 1.0, 0.3915], ["Si", 0.6667, 0.3333, 0.3915], ["Si", 0.8333, 0.6667, 0.3915], ["Si", 0.8333, 0.1667, 0.3915], ["C", 0.1667, 0.6667, 0.3773], ["C", 0.3333, 0.0, 0.3773], ["C", 0.1667, 0.1667, 0.3773], ["C", 0.3333, 0.5, 0.3773], ["C", 0.5, 0.8333, 0.3773], ["C", 0.5, 0.3333, 0.3773], ["C", 0.6667, 0.6667, 0.3773], ["C", 0.8333, 0.0, 0.3773], ["C", 0.6667, 0.1667, 0.3773], ["C", 0.8333, 0.5, 0.3773], ["C", 0.0, 0.8333, 0.3773], ["C", 0.0, 0.3333, 0.3773], ["H", 0.1667, 0.6667, 0.3531], ["H", 0.3333, 0.0, 0.3531], ["H", 0.1667, 0.1667, 0.3531], ["H", 0.3333, 0.5, 0.3531], ["H", 0.5, 0.8333, 0.3531], ["H", 0.5, 0.3333, 0.3531], ["H", 0.6667, 0.6667, 0.3531], ["H", 0.8333, 0.0, 0.3531], ["H", 0.6667, 0.1667, 0.3531], ["H", 0.8333, 0.5, 0.3531], ["H", 0.0, 0.8333, 0.3531], ["H", 0.0, 0.3333, 0.3531], ["Si", 0.9959, 0.497, 0.0019], ["Si", 0.1631, 0.8361, 0.0006], ["Si", 0.0021, 0.9989, 0.0009], ["Si", 0.1629, 0.3349, 0.0011], ["Si", 0.335, 0.6695, 0.9993], ["Si", 0.3334, 0.1726, 0.0013], ["Si", 0.4979, 0.4991, 0.9993], ["Si", 0.6694, 0.8317, 0.9985], ["Si", 0.4969, 0.0027, 0.9988], ["Si", 0.6665, 0.3333, 0.9998], ["Si", 0.8342, 0.6636, 0.9988], ["Si", 0.8339, 0.1677, 0.9985], ["C", 0.1662, 0.6687, 0.0128], ["C", 0.3301, 0.0017, 0.014], ["C", 0.1655, 0.1692, 0.0146], ["C", 0.332, 0.5014, 0.0137], ["C", 0.5016, 0.8359, 0.0125], ["C", 0.501, 0.3355, 0.0145], ["C", 0.6667, 0.6643, 0.0131], ["C", 0.8347, 0.0009, 0.0126], ["C", 0.6669, 0.1662, 0.0133], ["C", 0.8314, 0.4989, 0.0146], ["C", 0.9969, 0.8312, 0.0149], ["C", 0.9977, 0.3325, 0.015], ["Si", 0.1668, 0.6674, 0.0566], ["Si", 0.3326, 0.0003, 0.0568], ["Si", 0.1664, 0.1672, 0.0572], ["Si", 0.3333, 0.5004, 0.0567], ["Si", 0.5006, 0.8339, 0.0561], ["Si", 0.5005, 0.334, 0.0569], ["Si", 0.6667, 0.6657, 0.0563], ["Si", 0.8333, 0.0001, 0.0562], ["Si", 0.667, 0.1664, 0.0563], ["Si", 0.8323, 0.4995, 0.057], ["Si", 0.9989, 0.8325, 0.0572], ["Si", 0.9991, 0.3326, 0.0573], ["C", 0.1667, 0.5, 0.071], ["C", 0.3333, 0.8333, 0.071], ["C", 0.1667, 1.0, 0.071], ["C", 0.3333, 0.3333, 0.071], ["C", 0.5, 0.6667, 0.071], ["C", 0.5, 0.1667, 0.071], ["C", 0.6667, 0.5, 0.071], ["C", 0.8333, 0.8333, 0.071], ["C", 0.6667, 1.0, 0.071], ["C", 0.8333, 0.3333, 0.071], ["C", 0.0, 0.6667, 0.071], ["C", 0.0, 0.1667, 0.071], ["Si", 0.1667, 0.5, 0.1138], ["Si", 0.3333, 0.8333, 0.1138], ["Si", 0.1667, 1.0, 0.1138], ["Si", 0.3333, 0.3333, 0.1138], ["Si", 0.5, 0.6667, 0.1138], ["Si", 0.5, 0.1667, 0.1138], ["Si", 0.6667, 0.5, 0.1138], ["Si", 0.8333, 0.8333, 0.1138], ["Si", 0.6667, 1.0, 0.1138], ["Si", 0.8333, 0.3333, 0.1138], ["Si", 0.0, 0.6667, 0.1138], ["Si", 0.0, 0.1667, 0.1138], ["C", 0.1667, 0.6667, 0.128], ["C", 0.3333, 0.0, 0.128], ["C", 0.1667, 0.1667, 0.128], ["C", 0.3333, 0.5, 0.128], ["C", 0.5, 0.8333, 0.128], ["C", 0.5, 0.3333, 0.128], ["C", 0.6667, 0.6667, 0.128], ["C", 0.8333, 0.0, 0.128], ["C", 0.6667, 0.1667, 0.128], ["C", 0.8333, 0.5, 0.128], ["C", 0.0, 0.8333, 0.128], ["C", 0.0, 0.3333, 0.128], ["Si", 0.1667, 0.6667, 0.1706], ["Si", 0.3333, 0.0, 0.1706], ["Si", 0.1667, 0.1667, 0.1706], ["Si", 0.3333, 0.5, 0.1706], ["Si", 0.5, 0.8333, 0.1706], ["Si", 0.5, 0.3333, 0.1706], ["Si", 0.6667, 0.6667, 0.1706], ["Si", 0.8333, 0.0, 0.1706], ["Si", 0.6667, 0.1667, 0.1706], ["Si", 0.8333, 0.5, 0.1706], ["Si", 0.0, 0.8333, 0.1706], ["Si", 0.0, 0.3333, 0.1706], ["C", 1.0, 0.5, 0.1847], ["C", 0.1667, 0.8333, 0.1847], ["C", 0.0, 0.0, 0.1847], ["C", 0.1667, 0.3333, 0.1847], ["C", 0.3333, 0.6667, 0.1847], ["C", 0.3333, 0.1667, 0.1847], ["C", 0.5, 0.5, 0.1847], ["C", 0.6667, 0.8333, 0.1847], ["C", 0.5, 1.0, 0.1847], ["C", 0.6667, 0.3333, 0.1847], ["C", 0.8333, 0.6667, 0.1847], ["C", 0.8333, 0.1667, 0.1847], ["Si", 1.0, 0.5, 0.2275], ["Si", 0.1667, 0.8333, 0.2275], ["Si", 0.0, 0.0, 0.2275], ["Si", 0.1667, 0.3333, 0.2275], ["Si", 0.3333, 0.6667, 0.2275], ["Si", 0.3333, 0.1667, 0.2275], ["Si", 0.5, 0.5, 0.2275], ["Si", 0.6667, 0.8333, 0.2275], ["Si", 0.5, 1.0, 0.2275], ["Si", 0.6667, 0.3333, 0.2275], ["Si", 0.8333, 0.6667, 0.2275], ["Si", 0.8333, 0.1667, 0.2275], ["C", 0.1667, 0.6667, 0.2417], ["C", 0.3333, 0.0, 0.2417], ["C", 0.1667, 0.1667, 0.2417], ["C", 0.3333, 0.5, 0.2417], ["C", 0.5, 0.8333, 0.2417], ["C", 0.5, 0.3333, 0.2417], ["C", 0.6667, 0.6667, 0.2417], ["C", 0.8333, 0.0, 0.2417], ["C", 0.6667, 0.1667, 0.2417], ["C", 0.8333, 0.5, 0.2417], ["C", 0.0, 0.8333, 0.2417], ["C", 0.0, 0.3333, 0.2417], ["H", 0.1667, 0.6667, 0.2659], ["H", 0.3333, 0.0, 0.2659], ["H", 0.1667, 0.1667, 0.2659], ["H", 0.3333, 0.5, 0.2659], ["H", 0.5, 0.8333, 0.2659], ["H", 0.5, 0.3333, 0.2659], ["H", 0.6667, 0.6667, 0.2659], ["H", 0.8333, 0.0, 0.2659], ["H", 0.6667, 0.1667, 0.2659], ["H", 0.8333, 0.5, 0.2659], ["H", 0.0, 0.8333, 0.2659], ["H", 0.0, 0.3333, 0.2659], ["O", 0.8816, 0.5902, 0.7771], ["O", 0.4473, 0.3084, 0.91], ["B", 0.7783, 0.1409, 0.7933], ["Hf", 0.5863, 0.1937, 0.7467], ["O", 0.9607, 0.0138, 0.7468], ["B", 0.8272, 0.3644, 0.8818], ["O", 0.1524, 0.2649, 0.8512], ["Hf", 0.3783, 0.0434, 0.688], ["O", 0.9119, 0.8048, 0.815], ["O", 0.1948, 0.2907, 0.721], ["O", 0.0317, 0.79, 0.9031], ["Hf", 0.3194, 0.4537, 0.6885], ["O", 0.3797, 0.1533, 0.7258], ["O", 0.8177, 0.1462, 0.6556], ["O", 0.5856, 0.1235, 0.7034], ["O", 0.987, 0.4851, 0.9649], ["O", 0.1837, 0.3324, 0.6561], ["O", 0.5568, 0.7952, 0.7086], ["O", 0.6813, 0.8186, 0.9624], ["Hf", 0.0517, 0.7704, 0.7906], ["O", 0.7511, 0.2206, 0.7731], ["O", 0.7037, 0.0215, 0.8553], ["O", 0.159, 0.5949, 0.9243], ["O", 0.0103, 0.5196, 0.6553], ["O", 0.5688, 0.1187, 0.9026], ["B", 0.9689, 0.9592, 0.6841], ["O", 0.2297, 0.1732, 0.7908], ["B", 0.4153, 0.7597, 0.7206], ["B", 0.2338, 0.8259, 0.8407], ["Hf", 0.5066, 0.1854, 0.9369], ["O", 0.1807, 0.0212, 0.9229], ["O", 0.8826, 0.4308, 0.9103], ["O", 0.1972, 0.8441, 0.6579], ["B", 0.1133, 0.9373, 0.8963], ["O", 0.7207, 0.4032, 0.726], ["O", 0.2394, 0.7549, 0.7762], ["O", 0.2545, 0.5553, 0.8168], ["Hf", 0.846, 0.4277, 0.6898], ["Hf", 0.2358, 0.1438, 0.8347], ["O", 0.8394, 0.213, 0.8211], ["O", 0.3108, 0.6333, 0.6571], ["O", 0.1466, 0.8475, 0.962], ["Hf", 0.9845, 0.2295, 0.7355], ["O", 0.0864, 0.8862, 0.7545], ["B", 0.0368, 0.9491, 0.7356], ["B", 0.1391, 0.3503, 0.871], ["O", 0.212, 0.9194, 0.8235], ["O", 0.494, 0.521, 0.6556], ["Hf", 0.9898, 0.3378, 0.934], ["O", 0.5032, 0.9927, 0.6557], ["B", 0.7668, 0.7164, 0.8108], ["Hf", 0.9838, 0.6354, 0.9319], ["Hf", 0.5327, 0.9479, 0.8803], ["O", 0.9981, 0.6173, 0.707], ["Hf", 0.3357, 0.2834, 0.755], ["Hf", 0.6615, 0.6784, 0.6851], ["B", 0.3768, 0.8588, 0.7669], ["O", 0.4476, 0.0016, 0.7685], ["Hf", 0.6777, 0.0047, 0.6838], ["O", 0.4468, 0.7839, 0.7542], ["B", 0.2829, 0.6081, 0.9352], ["O", 0.3445, 0.6759, 0.9621], ["O", 0.9475, 0.3285, 0.704], ["O", 0.1399, 0.479, 0.8651], ["O", 0.0666, 0.9571, 0.7048], ["O", 0.6454, 0.5952, 0.8989], ["O", 0.748, 0.4032, 0.8655], ["O", 0.5402, 0.8115, 0.9071], ["O", 0.8539, 0.6567, 0.9619], ["O", 0.3358, 0.1911, 0.9639], ["O", 0.8314, 0.9203, 0.693], ["B", 0.1207, 0.9573, 0.9502], ["O", 0.703, 0.7173, 0.7833], ["O", 0.1244, 0.3083, 0.9036], ["O", 0.1367, 0.6756, 0.8371], ["O", 0.6945, 0.346, 0.6566], ["O", 0.6458, 0.8246, 0.6542], ["O", 0.7585, 0.0077, 0.7867], ["O", 0.7625, 0.0635, 0.7276], ["O", 0.8538, 0.185, 0.9612], ["O", 0.5019, 0.4983, 0.7101], ["O", 0.753, 0.7103, 0.7278], ["O", 0.0163, 0.0027, 0.6557], ["O", 0.43, 0.2888, 0.8463], ["Hf", 0.577, 0.6765, 0.9293], ["Hf", 0.1732, 0.6774, 0.6846], ["O", 0.8055, 0.6598, 0.6579], ["O", 0.3507, 0.8449, 0.7083], ["O", 0.2926, 0.6046, 0.7167], ["O", 0.0723, 0.383, 0.7656], ["O", 0.4817, 0.019, 0.9628], ["Hf", 0.3054, 0.3313, 0.932], ["B", 0.8011, 0.1613, 0.8491], ["B", 0.1784, 0.5668, 0.8393], ["O", 0.1532, 0.3373, 0.9633], ["O", 0.1349, 0.0062, 0.8709], ["O", 0.4831, 0.4925, 0.9619], ["O", 0.3886, 0.4827, 0.7678], ["O", 0.5409, 0.3389, 0.7692], ["Hf", 0.7039, 0.542, 0.7556], ["O", 0.8584, 0.2572, 0.8749], ["O", 0.6802, 0.6109, 0.8318], ["O", 0.3525, 0.5423, 0.9207], ["Hf", 0.7326, 0.8826, 0.7495], ["Hf", 0.6028, 0.464, 0.8627], ["Hf", 0.2586, 0.5565, 0.7717], ["O", 0.0325, 0.9973, 0.9641], ["O", 0.3491, 0.1589, 0.6569], ["O", 0.6605, 0.3293, 0.9628], ["O", 0.3458, 0.8685, 0.8603]]}, "definitions": "The barrier for holes is the channel's valence edge less the insulator's, and that for electrons is the insulator's conduction edge less the channel's. By our own rule, the glass's valence edge passes over one filled level for every 20 anions, which in oxides usually puts it 0.2 to 0.7 eV under the highest, and with nitrogen can put it further. Its conduction edge passes over up to as many empty levels that are spread over fewer than ten atoms.", "run_times": ["r²SCAN and HSE06 on the channel's crystal (8 atoms): 8 s on 16 vCPUs (Intel Xeon).", "melt, quench and vibrations of the glass with PET-MAD, 6 runs (112 atoms): 1,293 to 2,456 s each on 4 vCPUs (AMD EPYC, Intel Xeon).", "r²SCAN relaxation of the glass in the DFT code, 6 runs (112 atoms): 254 to 1,064 s each on 16 vCPUs (AMD EPYC, Intel Xeon).", "levels of the glass in the DFT code, once with HSE06 and twice with dielectric-dependent PBE0, 6 runs (112 atoms): 406 to 943 s each on 16 vCPUs (AMD EPYC, Intel Xeon).", "melt and quench of the insulator on the channel with PET-MAD, 10 runs (278 atoms): 622 to 1,452 s each on 16 vCPUs (AMD EPYC, Intel Xeon).", "r²SCAN relaxation of the stack in the DFT code, 10 runs (374 atoms): 178 to 720 s each on 16 vCPUs (AMD EPYC, Intel Xeon)."]}